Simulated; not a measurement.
{"formula": "BaSi2", "space_group": "Pnma", "property": "infrared spectrum", "method": {"name": "r²SCAN, from the harmonic vibrations at Γ and the Born charges", "program": "dft", "known_error": "In our tests of r²SCAN on 200 measured infrared and Raman lines of 41 crystals, half of the frequencies were within 1.6% and nine in ten within 7%, soft ones worst, but no intensity was compared with a measurement."}, "notes": ["By symmetry, the optical modes are 11Ag + 7B1g + 11B2g + 7B3g, seen in Raman spectra alone; 10B1u + 6B2u + 10B3u, seen in infrared spectra alone; and 7Au, seen in neither.", "Only a few kinds of bond are examined in naming a mode's motion, so it may also stretch others.", "The lines are at their harmonic, transverse frequencies. Stability away from Γ wasn't calculated. Intensities are areas, averaged over directions and for a mole of the formula as it's written. A relative one has the largest as 100, and is null where symmetry forbids the line. Brackets give the direction of the field that is absorbed. Only the main shares of the kinetic energy are given."], "caution": "Some of these results are doubtful; see the notes after them.", "values": {"infrared_active_lines": 26, "strongest_line_cm-1": 117, "its_intensity_km_per_mol": 120, "total_intensity_km_per_mol": 587, "highest_polar_longitudinal_frequency_cm-1": 506, "lines": [{"frequency_cm-1": 54, "symmetry": "B1g", "relative_intensity": null, "raman_active": true, "kinetic_energy": "Ba 84%, Si 16%"}, {"frequency_cm-1": 55, "symmetry": "B1u (∥ c)", "relative_intensity": 0, "raman_active": false, "kinetic_energy": "Ba 87%"}, {"frequency_cm-1": 55, "symmetry": "Ag", "relative_intensity": null, "raman_active": true, "kinetic_energy": "Ba 84%, Si 16%"}, {"frequency_cm-1": 61, "symmetry": "Au", "relative_intensity": null, "raman_active": false, "kinetic_energy": "Ba 83%, Si 17%"}, {"frequency_cm-1": 62, "symmetry": "B3g", "relative_intensity": null, "raman_active": true, "kinetic_energy": "Ba 86%"}, {"frequency_cm-1": 65, "symmetry": "B2g", "relative_intensity": null, "raman_active": true, "kinetic_energy": "Ba 96%"}, {"frequency_cm-1": 65, "symmetry": "Ag", "relative_intensity": null, "raman_active": true, "kinetic_energy": "Ba 85%, Si 15%"}, {"frequency_cm-1": 68, "symmetry": "Ag", "relative_intensity": null, "raman_active": true, "kinetic_energy": "Ba 97%"}, {"frequency_cm-1": 70, "symmetry": "Au", "relative_intensity": null, "raman_active": false, "kinetic_energy": "Ba 93%"}, {"frequency_cm-1": 73, "symmetry": "B3u (∥ a)", "relative_intensity": 5, "raman_active": false, "kinetic_energy": "Ba 99%"}, {"frequency_cm-1": 73, "symmetry": "B3g", "relative_intensity": null, "raman_active": true, "kinetic_energy": "Ba 94%"}, {"frequency_cm-1": 74, "symmetry": "B2g", "relative_intensity": null, "raman_active": true, "kinetic_energy": "Ba 97%"}, {"frequency_cm-1": 74, "symmetry": "B1g", "relative_intensity": null, "raman_active": true, "kinetic_energy": "Ba 86%"}, {"frequency_cm-1": 75, "symmetry": "Ag", "relative_intensity": null, "raman_active": true, "kinetic_energy": "Ba 95%"}, {"frequency_cm-1": 79, "symmetry": "B2u (∥ b)", "relative_intensity": 0, "raman_active": false, "kinetic_energy": "Ba 82%, Si 18%"}, {"frequency_cm-1": 79, "symmetry": "B3u (∥ a)", "relative_intensity": 0, "raman_active": false, "kinetic_energy": "Ba 98%"}, {"frequency_cm-1": 80, "symmetry": "B1u (∥ c)", "relative_intensity": 1, "raman_active": false, "kinetic_energy": "Ba 92%"}, {"frequency_cm-1": 82, "symmetry": "B2g", "relative_intensity": null, "raman_active": true, "kinetic_energy": "Ba 87%"}, {"frequency_cm-1": 84, "symmetry": "B3u (∥ a)", "relative_intensity": 0, "raman_active": false, "kinetic_energy": "Ba 97%"}, {"frequency_cm-1": 95, "symmetry": "B2g", "relative_intensity": null, "raman_active": true, "kinetic_energy": "Ba 95%"}, {"frequency_cm-1": 96, "symmetry": "Au", "relative_intensity": null, "raman_active": false, "kinetic_energy": "Si 97%"}, {"frequency_cm-1": 102, "symmetry": "B1u (∥ c)", "relative_intensity": 1, "raman_active": false, "kinetic_energy": "Ba 99%"}, {"frequency_cm-1": 104, "symmetry": "B2u (∥ b)", "relative_intensity": 32, "raman_active": false, "kinetic_energy": "Si 81%, Ba 19%", "motion": "turns Si₄ groups"}, {"frequency_cm-1": 111, "symmetry": "B3g", "relative_intensity": null, "raman_active": true, "kinetic_energy": "Si 95%", "motion": "turns Si₄ groups"}, {"frequency_cm-1": 115, "symmetry": "B1g", "relative_intensity": null, "raman_active": true, "kinetic_energy": "Si 98%", "motion": "turns Si₄ groups"}, {"frequency_cm-1": 115, "symmetry": "B2u (∥ b)", "relative_intensity": 28, "raman_active": false, "kinetic_energy": "Si 91%", "motion": "turns Si₄ groups"}, {"frequency_cm-1": 116, "symmetry": "B3g", "relative_intensity": null, "raman_active": true, "kinetic_energy": "Si 96%"}, {"frequency_cm-1": 117, "symmetry": "B1u (∥ c)", "relative_intensity": 44, "raman_active": false, "kinetic_energy": "Si 84%, Ba 16%", "motion": "shifts Si₄ groups"}, {"frequency_cm-1": 117, "symmetry": "B3u (∥ a)", "relative_intensity": 100, "raman_active": false, "kinetic_energy": "Si 79%, Ba 21%", "motion": "shifts Si₄ groups"}, {"frequency_cm-1": 118, "symmetry": "Au", "relative_intensity": null, "raman_active": false, "kinetic_energy": "Si 92%", "motion": "turns Si₄ groups"}, {"frequency_cm-1": 121, "symmetry": "Ag", "relative_intensity": null, "raman_active": true, "kinetic_energy": "Si 90%", "motion": "shifts Si₄ groups"}, {"frequency_cm-1": 123, "symmetry": "B1g", "relative_intensity": null, "raman_active": true, "kinetic_energy": "Si 84%, Ba 16%"}, {"frequency_cm-1": 127, "symmetry": "B2g", "relative_intensity": null, "raman_active": true, "kinetic_energy": "Si 93%", "motion": "shifts Si₄ groups"}, {"frequency_cm-1": 134, "symmetry": "B3g", "relative_intensity": null, "raman_active": true, "kinetic_energy": "Si 91%", "motion": "turns Si₄ groups"}, {"frequency_cm-1": 136, "symmetry": "Ag", "relative_intensity": null, "raman_active": true, "kinetic_energy": "Si 87%"}, {"frequency_cm-1": 138, "symmetry": "B1u (∥ c)", "relative_intensity": 87, "raman_active": false, "kinetic_energy": "Si 72%, Ba 28%", "motion": "shifts Si₄ groups"}, {"frequency_cm-1": 140, "symmetry": "B2u (∥ b)", "relative_intensity": 98, "raman_active": false, "kinetic_energy": "Si 82%, Ba 18%"}, {"frequency_cm-1": 140, "symmetry": "B2g", "relative_intensity": null, "raman_active": true, "kinetic_energy": "Si 93%", "motion": "shifts Si₄ groups"}, {"frequency_cm-1": 140, "symmetry": "B1g", "relative_intensity": null, "raman_active": true, "kinetic_energy": "Si 89%"}, {"frequency_cm-1": 141, "symmetry": "B1u (∥ c)", "relative_intensity": 22, "raman_active": false, "kinetic_energy": "Si 93%", "motion": "turns Si₄ groups"}, {"frequency_cm-1": 144, "symmetry": "B3u (∥ a)", "relative_intensity": 13, "raman_active": false, "kinetic_energy": "Si 97%", "motion": "turns Si₄ groups"}, {"frequency_cm-1": 147, "symmetry": "Au", "relative_intensity": null, "raman_active": false, "kinetic_energy": "Si 88%", "motion": "turns Si₄ groups"}, {"frequency_cm-1": 147, "symmetry": "B3u (∥ a)", "relative_intensity": 38, "raman_active": false, "kinetic_energy": "Si 89%", "motion": "shifts Si₄ groups"}, {"frequency_cm-1": 147, "symmetry": "Ag", "relative_intensity": null, "raman_active": true, "kinetic_energy": "Si 85%"}, {"frequency_cm-1": 148, "symmetry": "B2g", "relative_intensity": null, "raman_active": true, "kinetic_energy": "Si 89%"}, {"frequency_cm-1": 291, "symmetry": "Ag", "relative_intensity": null, "raman_active": true, "kinetic_energy": "Si 99%", "motion": "stretches Si–Si antisymmetrically"}, {"frequency_cm-1": 292, "symmetry": "B3u (∥ a)", "relative_intensity": 3, "raman_active": false, "kinetic_energy": "Si 100%", "motion": "stretches Si–Si antisymmetrically"}, {"frequency_cm-1": 294, "symmetry": "B1u (∥ c)", "relative_intensity": 0, "raman_active": false, "kinetic_energy": "Si 100%", "motion": "stretches Si–Si antisymmetrically"}, {"frequency_cm-1": 296, "symmetry": "B2g", "relative_intensity": null, "raman_active": true, "kinetic_energy": "Si 100%", "motion": "stretches Si–Si antisymmetrically"}, {"frequency_cm-1": 304, "symmetry": "Au", "relative_intensity": null, "raman_active": false, "kinetic_energy": "Si 100%", "motion": "stretches Si–Si antisymmetrically"}, {"frequency_cm-1": 305, "symmetry": "B2u (∥ b)", "relative_intensity": 0, "raman_active": false, "kinetic_energy": "Si 100%", "motion": "stretches Si–Si antisymmetrically"}, {"frequency_cm-1": 306, "symmetry": "B3g", "relative_intensity": null, "raman_active": true, "kinetic_energy": "Si 99%", "motion": "stretches Si–Si antisymmetrically"}, {"frequency_cm-1": 307, "symmetry": "B1g", "relative_intensity": null, "raman_active": true, "kinetic_energy": "Si 100%", "motion": "stretches Si–Si antisymmetrically"}, {"frequency_cm-1": 369, "symmetry": "B1u (∥ c)", "relative_intensity": 8, "raman_active": false, "kinetic_energy": "Si 100%", "motion": "stretches Si–Si"}, {"frequency_cm-1": 371, "symmetry": "B2g", "relative_intensity": null, "raman_active": true, "kinetic_energy": "Si 100%", "motion": "stretches Si–Si"}, {"frequency_cm-1": 372, "symmetry": "B3u (∥ a)", "relative_intensity": 0, "raman_active": false, "kinetic_energy": "Si 100%", "motion": "stretches Si–Si"}, {"frequency_cm-1": 373, "symmetry": "Ag", "relative_intensity": null, "raman_active": true, "kinetic_energy": "Si 100%", "motion": "stretches Si–Si"}, {"frequency_cm-1": 377, "symmetry": "B2u (∥ b)", "relative_intensity": 2, "raman_active": false, "kinetic_energy": "Si 100%", "motion": "stretches Si–Si"}, {"frequency_cm-1": 379, "symmetry": "Au", "relative_intensity": null, "raman_active": false, "kinetic_energy": "Si 100%", "motion": "stretches Si–Si"}, {"frequency_cm-1": 379, "symmetry": "B3g", "relative_intensity": null, "raman_active": true, "kinetic_energy": "Si 100%", "motion": "stretches Si–Si"}, {"frequency_cm-1": 380, "symmetry": "B1g", "relative_intensity": null, "raman_active": true, "kinetic_energy": "Si 100%", "motion": "stretches Si–Si"}, {"frequency_cm-1": 392, "symmetry": "B1u (∥ c)", "relative_intensity": 0, "raman_active": false, "kinetic_energy": "Si 100%", "motion": "stretches Si–Si"}, {"frequency_cm-1": 394, "symmetry": "Ag", "relative_intensity": null, "raman_active": true, "kinetic_energy": "Si 100%", "motion": "stretches Si–Si"}, {"frequency_cm-1": 394, "symmetry": "B3u (∥ a)", "relative_intensity": 0, "raman_active": false, "kinetic_energy": "Si 100%", "motion": "stretches Si–Si"}, {"frequency_cm-1": 394, "symmetry": "B2g", "relative_intensity": null, "raman_active": true, "kinetic_energy": "Si 100%", "motion": "stretches Si–Si"}, {"frequency_cm-1": 505, "symmetry": "Ag", "relative_intensity": null, "raman_active": true, "kinetic_energy": "Si 100%", "motion": "stretches Si–Si symmetrically"}, {"frequency_cm-1": 506, "symmetry": "B3u (∥ a)", "relative_intensity": 1, "raman_active": false, "kinetic_energy": "Si 100%", "motion": "stretches Si–Si symmetrically"}, {"frequency_cm-1": 506, "symmetry": "B1u (∥ c)", "relative_intensity": 1, "raman_active": false, "kinetic_energy": "Si 100%", "motion": "stretches Si–Si symmetrically"}, {"frequency_cm-1": 507, "symmetry": "B2g", "relative_intensity": null, "raman_active": true, "kinetic_energy": "Si 100%", "motion": "stretches Si–Si symmetrically"}]}, "structure": {"cell": {"a": 9.019, "b": 6.762, "c": 11.604}, "sites": [["Ba", "4c", 0.0142, 0.25, 0.1922], ["Ba", "4c", 0.3418, 0.25, 0.9047], ["Si", "4c", 0.1981, 0.25, 0.4668], ["Si", "4c", 0.4141, 0.25, 0.5897], ["Si", "8d", 0.1948, 0.0733, 0.6446]], "relaxed_in": "r²SCAN", "starting_structure": "a measured one from the Crystallography Open Database"}, "ground_state": {"method": "r²SCAN", "program": "dft", "energy_above_hull_meV_per_atom": 0, "magnetic_order": "none"}, "notes_on_the_results": {"notes": ["The second strongest line, at 140 cm⁻¹, is 98% as strong as the strongest, so a small error could make them change places.", "The Born charges, as means over directions and each element's atoms, are 2.77 for Ba and −1.38 for Si. A line's dipole needn't follow from the mean Born charges, since their principal values run from −2.05 to −0.80 for Si.", "The remaining notes are on the crystal's structure and ground state.", "The crystal's relaxation moved far from the starting structure.", "At its size, the gap in r²SCAN is typically 20 to 40% too narrow, by our tests, and can be under half the real one."]}, "run_times": {"this_property": ["r²SCAN DFPT Γ-point phonons, permittivity and Born charges with their ground state (24 atoms, 36 k-points, further k-points of its own for the field's response): 2.4 min on 16 vCPUs (AMD EPYC)."]}}